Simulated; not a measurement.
{"material": "I4/mcm FeSn₂(110) on P6₃/mmc Nb₂AlC(0001)", "family": "joints between two conductors", "design": {"substrate": "Nb2AlC", "film": "FeSn2", "fit": 1}, "method": "One abrupt interface between two stoichiometric slabs in vacuum, at 0 K, with the film strained to the substrate. Indices are on the axes of each space group's standard setting. Each crystal was relaxed beforehand in r²SCAN+rVV10 in VASP. The learned potential PET-MAD ranked its faces and endings, and with D3 chose the arrangement, and but for magnetic metals and some other magnets set the film's thinning and inner displacements and each slab's far face, which DFT holds as they are. r²SCAN+rVV10 in our DFT code (PAW, 480 eV, dipole correction) relaxed up to 6 Å on each side of the interface, and the same atoms of each slab alone, for up to three pairs of endings. The values are those of the pair with the highest work of separation less the cost of its two cuts, which is the potential's less what the bare slabs gain in DFT.", "check_against_measurements": {"summary": "The works were compared with published values for 30 pairs. The 6 pairs of solid elements, whose values rest on estimated surface energies, were 0.27 J/m² off (root mean square), but the 24 of a metal on a carbide, nitride or boride, mostly measured as liquid drops and then raised by 28% (the median by which the solid metals' calculated surface energies exceed their liquids' measured surface tensions), were 1.3 J/m² too high on average, and their differences hardly beat predicting none (1.15 against 1.26 J/m²). The work functions of 41 faces, nearly all of elements, were 0.31 eV off, and 0.11 eV too low on average. Works between other compounds, and the distance, are unchecked. About a fifth of the library was added after this comparison: most of its magnets, ordered alloys and semimetals, every crystal of over 24 atoms, and those with Pr, Nd or a noble gas.", "properties": {"work of separation": {"bar": "missed, with an error in a change of 1.18 J/m², against a bar of 0.45 and 1.44 for predicting no change", "least_change_taken_as_resolved": "1.45 J/m²"}, "contact potential": {"bar": "missed, with an error in a change of 0.41 eV, against a bar of 0.30 and 0.82 for predicting no change", "least_change_taken_as_resolved": "0.45 eV"}}}, "warnings": ["r²SCAN often makes a magnetic metal's moments too large, as it may FeSn₂'s.", "Nothing tests how far the two crystals would react in time, or whether this interface could be grown. Other faces, endings or oxygen contents can give very different values."], "substrate": {"formula": "Nb2AlC", "space_group": "P6_3/mmc", "lattice_lengths_A": [3.097, 3.097, 13.922], "face": "(0001)", "cells_in_the_ending": 1, "outer_planes_before_relaxing": "Nb, C at 1.3 Å, Nb at 2.5 Å", "on_the_relaxed_bare_face": "each element's outermost atom lies at a depth of 0.0 Å for Nb, 1.2 Å for C and 4.7 Å for Al", "bare_work_function_eV": 4.81}, "film": {"formula": "FeSn2", "space_group": "I4/mcm", "lattice_lengths_A": [6.555, 6.555, 5.298], "face": "(110)", "cells_in_the_ending": 1, "outer_planes_before_relaxing": "Sn₂, Fe₄ at 0.8 Å, Sn₂ at 1.6 Å", "on_the_relaxed_bare_face": "each element's outermost atom lies at a depth of 0.0 Å for Sn and 1.0 Å for Fe", "space_group_note": "The group is that without the spins. The cell was relaxed in a magnetic order of lower symmetry.", "note": "The lattice lengths are the unstrained crystal's, and the bare levels the strained film's.", "bare_work_function_eV": 4.45}, "fit": "1 cell of FeSn₂(110) on 6 of Nb₂AlC(0001), with [001] along [1-100], in 49.8 Å² and 84 atoms; the film is strained by +1.2% and +0.2% in the plane and −0.8% along its normal", "values": {"work_of_separation_J_per_m2": 3.58, "shortest_distance_across_A": 2.74, "contact_potential_eV": -0.36}, "standard_errors": {}, "definitions": {"work_of_separation_J_per_m2": "The energy to part the interface into two relaxed slabs, with the film still strained.", "shortest_distance_across_A": "The shortest distance between an atom of the substrate and one of the film.", "contact_potential_eV": "The film's work function less the substrate's, on the bare faces that join."}, "search": ["the learned potential PET-MAD, with D3's dispersion, relaxed 48 placings of 6 pairs of endings, and has a work of separation of 4.16 J/m² for this one", "Nb₂AlC ends, before relaxing and in one cell of its face, in Nb, C at 1.3 Å, Nb at 2.5 Å", "FeSn₂ ends, before relaxing and in one cell of its face, in Sn₂, Fe₄ at 0.8 Å, Sn₂ at 1.6 Å", "the potential has no spin, and was given Cr in place of Fe", "in the search, magnetic FeSn₂ kept its bulk's structure throughout"], "other_endings": ["in the same DFT with FeSn₂ ending in Sn₄, Sn₂ at 1.5 Å, Fe₄ at 2.3 Å, which ranks 0.48 J/m² behind: contact potential −0.25 eV and work of separation 3.19 J/m², with a bare work function of 4.55 eV for FeSn₂ and Sn–Nb nearest across (its joined cell's furthest atom, of Sn, moved 0.15 Å)", "in the same DFT with Nb₂AlC ending in Al, Nb at 2.2 Å, which ranks 1.27 J/m² behind: contact potential +0.27 eV and work of separation 2.30 J/m², with a bare work function of 4.18 eV for Nb₂AlC and Fe–Al nearest across (its joined cell's furthest atom, of Al, moved 0.84 Å)"], "bonding": "shortest distance across 2.74 Å (Sn–Nb, the film's atom first); contacts within 1.17 times their covalent radii and 0.7 Å of both atoms' shortest: Sn–Nb 16.1 per nm² at 2.74–3.34 Å, Fe–Nb 16.1 per nm² at 2.94–3.04 Å", "magnetism": ["bulk FeSn₂ is antiferromagnetic, with 2.4 µB on Fe, which came lowest from 7 collinear starts in VASP's r²SCAN before it was relaxed, by 20 meV for each magnetic atom; longer and non-collinear orders weren't tried, and the real crystal's may differ", "in our DFT code's spheres, which differ from VASP's, its magnetic atoms nearest the interface have 2.7 µB on Fe, against 2.7 µB on Fe at the bare face; inside the slab they have 2.5 µB on Fe", "FeSn₂'s cells are counted as magnetic ones, and its slab's moments needn't cancel", "with spins started as in the bulk, the joined cell has 0.0 µB, and its parts 0.0"], "moments_of_the_structures_atoms_bohr_magnetons": [-0.0, 0.0, -0.0, -0.0, 0.0, 0.0, -0.0, 0.0, -0.0, 0.0, 0.0, -0.0, 0.0, -0.01, -0.0, -0.0, 0.0, 0.0, -0.0, 0.0, -0.0, 0.01, 0.0, 0.0, 0.0, 0.0, -0.0, 0.0, 0.0, 0.01, 0.0, 0.0, -0.0, -0.0, 0.0, -0.0, -0.0, -0.01, -0.0, -0.0, -0.0, -0.0, 0.0, -0.0, -0.0, -0.0, 0.0, -0.0, 0.05, 0.05, -0.05, -0.05, 0.0, -0.0, 2.58, 2.58, -2.58, -2.58, 0.0, -0.0, 0.0, 0.0, -0.0, -0.0, 0.0, -0.0, 2.5, 2.5, -2.5, -2.5, -0.0, 0.0, -0.01, -0.01, 0.01, 0.01, -0.0, 0.0, 2.74, 2.74, -2.74, -2.74, 0.0, -0.0], "structure": {"cell_A": [[0.0, 5.363, 0.0], [-9.29, 0.0, 0.0], [0.0, 0.0, 40.32]], "symbols": "Al Nb C Nb Al Nb C Nb Al Nb C Nb Al Nb C Nb Al Nb C Nb Al Nb C Nb Al Nb C Nb Al Nb C Nb Al Nb C Nb Al Nb C Nb Al Nb C Nb Al Nb C Nb Sn Sn Sn Sn Sn Sn Fe Fe Fe Fe Sn Sn Sn Sn Sn Sn Sn Sn Fe Fe Fe Fe Sn Sn Sn Sn Sn Sn Sn Sn Fe Fe Fe Fe Sn Sn", "substrate_atoms": 48, "positions_from_the_learned_potential_A": [[-6.19, 1.79, 7.21], [-4.65, 0.89, 9.42], [-6.19, 0.0, 10.66], [-6.19, 1.79, 11.91], [-4.64, 0.89, 14.14], [-6.19, 1.79, 16.39], [-6.19, 0.0, 17.66], [-4.52, 0.89, 18.79], [-7.74, 4.47, 7.21], [-6.19, 3.57, 9.42], [-7.74, 2.68, 10.66], [-7.74, 4.47, 11.91], [-6.19, 3.58, 14.14], [-7.72, 4.47, 16.37], [-7.68, 2.68, 17.61], [-6.19, 3.62, 19.03], [-3.09, 1.79, 7.21], [-1.55, 0.89, 9.42], [-3.1, 0.0, 10.66], [-3.1, 1.79, 11.91], [-1.55, 0.89, 14.14], [-3.07, 1.78, 16.37], [-3.03, 5.36, 17.61], [-1.54, 0.94, 19.03], [-4.64, 4.47, 7.21], [-3.1, 3.57, 9.42], [-4.65, 2.68, 10.66], [-4.64, 4.47, 11.91], [-3.1, 3.58, 14.14], [-4.66, 4.47, 16.37], [-4.7, 2.68, 17.61], [-3.21, 3.58, 18.79], [-9.29, 1.79, 7.21], [-7.74, 0.89, 9.42], [-0.0, 0.0, 10.66], [-0.0, 1.79, 11.91], [-7.74, 0.89, 14.14], [-0.02, 1.78, 16.37], [-0.06, 5.36, 17.61], [-7.86, 0.9, 18.79], [-1.54, 4.47, 7.21], [-0.0, 3.57, 9.42], [-1.55, 2.68, 10.66], [-1.55, 4.47, 11.91], [-0.0, 3.58, 14.14], [-1.55, 4.47, 16.39], [-1.55, 2.68, 17.66], [-9.17, 3.58, 18.79], [-4.7, 1.11, 33.11], [-3.05, 3.79, 33.11], [-0.05, 3.79, 33.11], [-7.69, 1.11, 33.11], [-6.19, 3.79, 31.63], [-1.55, 1.11, 31.63], [-8.52, 5.13, 30.81], [-8.52, 2.45, 30.81], [-3.87, 2.45, 30.81], [-3.87, 5.13, 30.81], [-6.19, 1.11, 30.0], [-1.55, 3.79, 30.0], [-0.05, 1.11, 28.52], [-7.69, 3.79, 28.52], [-4.7, 3.79, 28.52], [-3.05, 1.11, 28.52], [-1.55, 3.79, 27.03], [-6.19, 1.11, 27.03], [-3.87, 5.13, 26.22], [-3.87, 2.45, 26.22], [-8.52, 2.45, 26.22], [-8.52, 5.13, 26.22], [-1.55, 1.11, 25.4], [-6.19, 3.79, 25.4], [-4.7, 1.11, 23.92], [-3.05, 3.79, 23.92], [-0.05, 3.79, 23.92], [-7.69, 1.11, 23.92], [-6.19, 3.79, 22.44], [-1.55, 1.11, 22.44], [-8.52, 5.13, 21.62], [-8.52, 2.45, 21.62], [-3.87, 2.45, 21.62], [-3.87, 5.13, 21.62], [-6.19, 1.11, 20.8], [-1.55, 3.79, 20.8]], "relaxed_positions_A": [[-6.19, 1.79, 7.21], [-4.65, 0.89, 9.42], [-6.19, 0.0, 10.66], [-6.19, 1.79, 11.91], [-4.64, 0.89, 14.14], [-6.19, 1.81, 16.41], [-6.19, 0.01, 17.68], [-4.59, 0.92, 18.83], [-7.74, 4.47, 7.21], [-6.19, 3.57, 9.42], [-7.74, 2.68, 10.66], [-7.74, 4.47, 11.91], [-6.19, 3.58, 14.14], [-7.73, 4.49, 16.4], [-7.71, 2.71, 17.64], [-6.19, 3.61, 19.0], [-3.09, 1.79, 7.21], [-1.55, 0.89, 9.42], [-3.1, 0.0, 10.66], [-3.1, 1.79, 11.91], [-1.55, 0.89, 14.14], [-3.09, 1.8, 16.4], [-3.06, 5.39, 17.64], [-1.55, 0.92, 19.0], [-4.64, 4.47, 7.21], [-3.1, 3.57, 9.42], [-4.65, 2.68, 10.66], [-4.64, 4.47, 11.91], [-3.1, 3.58, 14.14], [-4.66, 4.49, 16.4], [-4.68, 2.71, 17.64], [-3.15, 3.61, 18.83], [-9.29, 1.79, 7.21], [-7.74, 0.89, 9.42], [-0.0, 0.0, 10.66], [0.0, 1.79, 11.91], [-7.74, 0.89, 14.14], [-0.01, 1.8, 16.4], [-0.03, 5.39, 17.64], [-7.8, 0.92, 18.83], [-1.54, 4.47, 7.21], [-0.0, 3.57, 9.42], [-1.55, 2.68, 10.66], [-1.55, 4.47, 11.91], [0.0, 3.58, 14.14], [-1.55, 4.49, 16.41], [-1.55, 2.69, 17.68], [-9.24, 3.61, 18.83], [-4.7, 1.09, 33.06], [-3.05, 3.77, 33.06], [-0.05, 3.77, 33.06], [-7.69, 1.09, 33.06], [-6.2, 3.77, 31.58], [-1.55, 1.09, 31.58], [-8.52, 5.11, 30.77], [-8.52, 2.43, 30.77], [-3.87, 2.43, 30.77], [-3.87, 5.11, 30.77], [-6.2, 1.09, 29.95], [-1.55, 3.77, 29.95], [-0.05, 1.09, 28.47], [-7.69, 3.77, 28.47], [-4.7, 3.77, 28.47], [-3.05, 1.09, 28.47], [-1.55, 3.77, 26.98], [-6.2, 1.09, 26.98], [-3.87, 5.11, 26.17], [-3.87, 2.43, 26.17], [-8.52, 2.43, 26.17], [-8.52, 5.11, 26.17], [-1.55, 1.09, 25.35], [-6.2, 3.77, 25.35], [-4.67, 1.08, 23.86], [-3.07, 3.77, 23.86], [-0.03, 3.77, 23.86], [-7.72, 1.08, 23.86], [-6.2, 3.74, 22.34], [-1.55, 1.06, 22.34], [-8.51, 5.06, 21.4], [-8.52, 2.37, 21.4], [-3.87, 2.37, 21.4], [-3.88, 5.05, 21.4], [-6.2, 1.07, 21.05], [-1.55, 3.76, 21.05]], "largest_force_eV_per_A": 0.076}, "run_times": ["structure search with the learned potential PET-MAD and D3 (84 atoms): 187 s on 16 vCPUs (AMD EPYC).", "r²SCAN+rVV10 relaxation of a slab in our DFT code, 6 runs (36 to 84 atoms): 33 to 835 s each on 16 vCPUs (AMD EPYC).", "r²SCAN+rVV10 single point of a slab in our DFT code, 3 runs (84 atoms): 224 to 601 s each on 60 vCPUs (Intel Xeon).", "r²SCAN+rVV10 single point of a slab in our DFT code, 4 runs (36 to 48 atoms): 30 to 228 s each on 16 vCPUs (AMD EPYC).", "r²SCAN+rVV10 relaxation of a slab in our DFT code (84 atoms): 3,493 s on 16 vCPUs (AMD EPYC)."]}